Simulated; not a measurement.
{"material": "amorphous Si₈₆Ge₁₄ oxide", "family": "silicate glasses and oxynitrides", "design": {"base": "Si", "second": "Ge", "second_percent": 14, "third": null, "third_percent": 0, "fourth": null, "fourth_percent": 0, "nitrogen": 0}, "nominal_atomic_percent": {"Ge": 4.67, "O": 66.67, "Si": 28.67}, "method": "One cell of this glass, which learned potentials quenched from the melt and DFT then relaxed. One cell's values scatter about the glass's. Springs kept the hot anions from pairing. So fast a quench leaves more disorder than a real glass has, and the composition may really crystallise or unmix. VASP then calculated the cells in r²SCAN+rVV10 at one k-point, without spin. A cell counts as relaxed if no force is over 0.15 eV/Å. A learned potential proposes how the ions follow a strain or a field, and directions in which it slides are pinned. That can leave one cell's modulus a fifth too high. The moduli are Voigt's averages, an upper bound. Neighbours are counted within 1.32 times the cation's usual distance to its three nearest anions, and their means are over the cations. The mean bond length averages each kind of bond's median. The formation energy is from the elements' crystals and molecules, whose runs had their own cutoff and k-meshes, with no correction. The electrons' responses are plain r²SCAN's. The spectrum is of independent electrons on a finer mesh, with the empty bands raised by HSE06's shift. Tauc's line is fitted where α is 30,000 to 100,000 per cm, and no gap is given where it ends well below the cells' lowest transitions. The index is at 633 nm, from ε∞ in a finite field, with that spectrum's dispersion.", "check_against_measurements": {"summary": "Against measurements on dense films and bulk glasses of oxides and oxynitrides, this method's mean error, and its root-mean-square error in a change, were: density 1% low and 5% (45 cases); Young's modulus 18% low and 21% (29 cases); index 1% high and 3% (34 cases); dielectric constant κ 3% low and 37% (76 cases); Tauc gap 13% low and 23% (31 cases, and 1 with no value). Over amorphous materials of all sorts, they were 1% high and 2% for 50 bond lengths, and 1% high and 13% for 53 coordination numbers. No formation energy or thermal conductivity was compared.", "properties": {"density": {"bar": "met", "least_change_taken_as_resolved": "12%"}, "Young's modulus": {"bar": "missed, with an error in a change of 21% (23% among films), against a bar of 11% and 64% for predicting no change", "least_change_taken_as_resolved": "26%"}, "refractive index": {"bar": "missed, with an error in a change of 4.1% among films, against a bar of 3.5% and 19% for predicting no change", "least_change_taken_as_resolved": "7%"}, "dielectric constant κ": {"bar": "missed, with an error in a change of 37% (45% among films), against a bar of 15% and 90% for predicting no change", "least_change_taken_as_resolved": "45%"}, "Tauc gap": {"bar": "missed, with an error in a change of 23%, against a bar of 9% and 39% for predicting no change", "least_change_taken_as_resolved": "26%"}, "mean bond length": {"bar": "missed, with an error in a change of 2.7% among films, against a bar of 2% and 22% for predicting no change", "least_change_taken_as_resolved": "4%"}, "mean coordination number": {"bar": "missed, with an error in a change of 13% (15% among films), against a bar of 10% and 69% for predicting no change", "least_change_taken_as_resolved": "17%"}}}, "atoms_in_the_cell": {"Ge": 5, "O": 68, "Si": 29}, "density_g_per_cm3": 2.407, "youngs_modulus_gpa": 64.852, "mean_coordination": 4.0, "mean_bond_length_angstrom": 1.639, "formation_energy_ev_per_atom": -2.787, "static_dielectric_constant": 3.882, "refractive_index": 1.479, "tauc_gap_ev": 5.659, "bulk_modulus_gpa": 39.756, "shear_modulus_gpa": 26.403, "electronic_dielectric_constant": 2.163, "hse06_gap_between_levels_at_gamma_ev": 6.178, "failures": [], "structure_from_the_learned_potential": {"cubic_cell_side_angstrom": 11.627, "positions_angstrom": {"Ge": [[3.724, 10.146, 4.381], [0.238, 1.275, 5.173], [1.292, 0.032, 7.726], [5.559, 0.583, 2.768], [10.366, 2.67, 0.752]], "O": [[6.158, 1.585, 1.424], [0.225, 1.085, 8.618], [8.867, 1.807, 0.976], [3.615, 10.547, 6.075], [6.096, 11.145, 10.658], [6.524, 3.831, 5.499], [2.461, 1.691, 1.458], [3.659, 11.557, 11.415], [0.298, 5.15, 7.239], [10.778, 9.391, 9.41], [10.323, 0.124, 10.523], [1.741, 10.828, 1.462], [1.493, 10.098, 8.531], [0.4, 7.699, 8.044], [9.034, 10.393, 2.12], [0.815, 6.02, 0.491], [6.498, 8.967, 9.229], [7.686, 8.616, 3.509], [10.27, 1.029, 4.567], [7.516, 6.262, 2.179], [10.809, 4.549, 4.941], [6.441, 10.731, 2.502], [10.707, 9.557, 0.301], [11.002, 2.577, 10.733], [10.492, 4.352, 1.231], [4.837, 7.485, 2.333], [1.251, 0.675, 10.949], [6.229, 4.079, 3.023], [8.1, 11.169, 4.409], [4.816, 8.794, 4.519], [7.505, 3.938, 0.852], [5.666, 4.158, 9.411], [5.562, 0.479, 6.794], [1.657, 8.263, 1.516], [4.231, 4.96, 6.144], [1.331, 1.717, 3.877], [4.923, 6.761, 9.131], [7.126, 2.225, 10.675], [0.646, 11.482, 6.099], [11.57, 6.083, 2.968], [11.479, 7.036, 5.483], [4.768, 1.675, 9.767], [3.362, 6.475, 4.186], [2.273, 6.731, 6.536], [3.278, 6.841, 0.165], [7.5, 11.273, 8.409], [11.462, 1.755, 1.761], [9.229, 6.534, 4.163], [1.332, 8.148, 10.468], [6.5, 5.625, 7.277], [0.287, 2.601, 6.312], [5.656, 7.879, 11.507], [6.843, 2.244, 8.159], [4.335, 10.898, 8.787], [4.032, 11.439, 3.208], [8.452, 9.988, 10.562], [1.812, 4.512, 5.208], [1.277, 3.925, 2.195], [7.182, 6.399, 9.761], [5.896, 6.402, 4.723], [2.191, 9.563, 3.802], [5.598, 1.73, 4.093], [2.833, 0.861, 7.522], [5.368, 5.423, 0.906], [11.446, 9.588, 2.806], [8.085, 2.27, 3.991], [8.212, 1.11, 6.357], [9.596, 7.845, 1.923]], "Si": [[6.069, 5.604, 8.829], [6.67, 4.962, 1.747], [6.629, 2.988, 4.137], [4.742, 6.917, 0.825], [10.207, 9.337, 1.803], [2.92, 5.656, 5.511], [4.128, 11.511, 7.273], [1.243, 2.305, 2.358], [2.283, 0.371, 0.516], [8.47, 7.293, 2.952], [10.042, 10.175, 10.598], [6.077, 2.609, 9.521], [0.398, 4.153, 5.953], [4.75, 7.289, 3.932], [8.691, 0.994, 4.824], [0.647, 8.836, 9.149], [0.243, 5.105, 1.708], [5.809, 5.233, 5.878], [1.389, 9.573, 2.4], [7.146, 10.365, 9.701], [7.374, 2.338, 0.624], [7.809, 10.201, 3.152], [10.763, 6.078, 4.373], [6.07, 7.615, 9.969], [11.529, 1.137, 10.196], [0.684, 6.701, 6.854], [4.665, 0.095, 10.166], [7.033, 0.836, 7.411], [1.739, 7.334, 0.204]]}}, "structure_relaxed_by_dft": {"cubic_cell_side_angstrom": 11.605, "positions_angstrom": {"Ge": [[3.703, 10.12, 4.401], [0.24, 1.247, 5.15], [1.311, 0.037, 7.712], [5.529, 0.587, 2.762], [10.345, 2.66, 0.756]], "O": [[6.132, 1.595, 1.415], [0.241, 1.093, 8.597], [8.848, 1.784, 0.965], [3.598, 10.49, 6.104], [6.107, 11.135, 10.652], [6.561, 3.835, 5.476], [2.466, 1.69, 1.45], [3.664, 11.508, 11.425], [0.299, 5.124, 7.225], [10.78, 9.391, 9.384], [10.297, 0.144, 10.495], [1.731, 10.809, 1.49], [1.523, 10.084, 8.522], [0.434, 7.683, 8.033], [8.993, 10.39, 2.1], [0.816, 6.005, 0.491], [6.489, 8.971, 9.194], [7.652, 8.606, 3.492], [10.253, 0.965, 4.543], [7.501, 6.255, 2.163], [10.773, 4.532, 4.923], [6.389, 10.703, 2.456], [10.705, 9.568, 0.307], [11.008, 2.586, 10.725], [10.459, 4.342, 1.249], [4.843, 7.476, 2.329], [1.254, 0.644, 10.927], [6.209, 4.077, 3.0], [8.025, 11.169, 4.376], [4.801, 8.77, 4.524], [7.509, 3.928, 0.844], [5.627, 4.161, 9.407], [5.567, 0.439, 6.779], [1.638, 8.243, 1.534], [4.234, 4.904, 6.104], [1.345, 1.701, 3.87], [4.899, 6.771, 9.116], [7.113, 2.231, 10.639], [0.675, 11.439, 6.081], [11.545, 6.083, 2.965], [11.458, 7.015, 5.483], [4.745, 1.671, 9.772], [3.361, 6.434, 4.159], [2.287, 6.682, 6.517], [3.277, 6.849, 0.166], [7.517, 11.281, 8.405], [11.439, 1.741, 1.767], [9.206, 6.537, 4.153], [1.337, 8.146, 10.462], [6.473, 5.618, 7.275], [0.258, 2.572, 6.292], [5.648, 7.902, 11.484], [6.79, 2.252, 8.126], [4.33, 10.87, 8.795], [4.006, 11.431, 3.246], [8.452, 9.954, 10.541], [1.798, 4.473, 5.185], [1.272, 3.919, 2.196], [7.157, 6.399, 9.752], [5.895, 6.394, 4.72], [2.175, 9.529, 3.82], [5.607, 1.731, 4.09], [2.852, 0.874, 7.509], [5.373, 5.428, 0.868], [11.402, 9.579, 2.823], [8.096, 2.279, 3.949], [8.199, 1.129, 6.328], [9.566, 7.846, 1.903]], "Si": [[6.039, 5.602, 8.825], [6.661, 4.955, 1.724], [6.637, 2.993, 4.112], [4.742, 6.922, 0.818], [10.178, 9.341, 1.799], [2.918, 5.606, 5.481], [4.13, 11.475, 7.276], [1.248, 2.298, 2.355], [2.279, 0.356, 0.528], [8.448, 7.29, 2.939], [10.039, 10.169, 10.575], [6.045, 2.61, 9.501], [0.381, 4.126, 5.939], [4.743, 7.27, 3.926], [8.672, 0.993, 4.792], [0.669, 8.825, 9.132], [0.237, 5.099, 1.711], [5.811, 5.214, 5.864], [1.369, 9.551, 2.421], [7.152, 10.359, 9.685], [7.358, 2.327, 0.613], [7.759, 10.189, 3.121], [10.736, 6.068, 4.369], [6.054, 7.627, 9.944], [11.52, 1.144, 10.176], [0.697, 6.674, 6.847], [4.662, 0.09, 10.172], [7.029, 0.844, 7.388], [1.733, 7.325, 0.216]]}}, "run_times": ["melt and quench on the learned potential PET-MAD-S 1.6 (with VASP's single points, to correct its pressure), 6 runs (99 to 102 atoms): 6,043 to 8,438 s each on 4 vCPUs (AMD EPYC).", "r²SCAN+rVV10 relaxation in VASP, 6 runs (99 to 102 atoms): 420 to 2,054 s each on 16 vCPUs (AMD EPYC, Intel Xeon).", "r²SCAN response to a field in VASP, 4 runs (99 to 102 atoms): 1,317 to 1,893 s each on 16 vCPUs (AMD EPYC).", "r²SCAN+rVV10 force constants in VASP, 4 runs (99 to 102 atoms): 794 to 1,789 s each on 16 vCPUs (AMD EPYC, Intel Xeon).", "r²SCAN+rVV10 elastic constants in VASP, 6 runs (99 to 102 atoms): 1,362 to 2,485 s each on 16 vCPUs (AMD EPYC).", "HSE06 levels in VASP, 4 runs (99 to 102 atoms): 157 to 307 s each on 16 vCPUs (AMD EPYC).", "r²SCAN optical spectrum in VASP, 4 runs (99 to 102 atoms): 490 to 1,256 s each on 16 vCPUs (AMD EPYC).", "r²SCAN response to a field in VASP (again, by damped steps, as the Born charges had missed their sum rule) (99 atoms): 1,747 s on 16 vCPUs (AMD EPYC)."]}